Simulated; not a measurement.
{"series": "Ions by the loss of F from CF₃₋ₙBrₙ, in the gas", "what_changes": "the number of F ligands that Br replaces, n", "about": "These values are gathered from the members' own records, and the series may have further members that aren't given here. A pair of members is compared in the methods that have both. The methods disagree on it if two put it in opposite orders, each by more than any stated margin, and it's otherwise too close to tell if one is within that margin. Signs are counted likewise. A percentage is null where the mean size is within the margin. Agreement between methods doesn't show that they're right.", "quantities": [{"quantity": "the threshold at 0 K of dissociative attachment, with the electron on what is lost, in eV", "methods_and_checks": ["A threshold is the least energy that an electron has to bring for the parts at rest, with no barrier or resonance calculated, and a negative one means that the step gives out energy. Single points in PySCF, in a triple-zeta basis with diffuse functions (quadruple zeta for CCSD(T)), on ωB97X-D3(BJ) structures, with a shared spin–orbit shift and, unless the value is vertical, zero-point energy. A member may never have been made. Each ion has the lowest form that any start reached. Other isomers weren't searched for, and may lie lower. Thresholds of attachment aren't checked against measurements."], "members": [{"member": "e⁻ + CF3 → CF2 + F⁻", "ωB97M-V": 0.2, "PBE0-D3(BJ)": 0.64, "r²SCAN-D4": 0.69, "B2GP-PLYP-D3(BJ)": 0.31, "CCSD(T)": 0.2}, {"member": "e⁻ + CF2Br → CFBr + F⁻", "ωB97M-V": 0.65, "PBE0-D3(BJ)": 0.99, "r²SCAN-D4": 0.98, "B2GP-PLYP-D3(BJ)": 0.7, "CCSD(T)": 0.59}, {"member": "e⁻ + CFBr2 → CBr2 + F⁻", "ωB97M-V": 0.91, "PBE0-D3(BJ)": 1.15, "r²SCAN-D4": 1.12, "B2GP-PLYP-D3(BJ)": 0.87, "CCSD(T)": 0.78}], "agreement": {"margin": 0.05, "all methods": {"on_each_member's_sign": {"agree": 3, "disagree": 0}, "on_each_pair's_order": {"agree": 3, "disagree": 0}}, "PBE0-D3(BJ) against ωB97M-V": {"on_each_member's_sign": {"agree": 3, "disagree": 0}, "on_each_pair's_order": {"agree": 3, "disagree": 0}, "mean_difference": 0.34, "mean_absolute_difference_as_percent_of_the_mean_size": 58.0, "mean_absolute_difference_in_changes_between_members_as_percent_of_their_mean_size": 28.2}, "r²SCAN-D4 against ωB97M-V": {"on_each_member's_sign": {"agree": 3, "disagree": 0}, "on_each_pair's_order": {"agree": 3, "disagree": 0}, "mean_difference": 0.343, "mean_absolute_difference_as_percent_of_the_mean_size": 58.5, "mean_absolute_difference_in_changes_between_members_as_percent_of_their_mean_size": 39.4}, "B2GP-PLYP-D3(BJ) against ωB97M-V": {"on_each_member's_sign": {"agree": 3, "disagree": 0}, "on_each_pair's_order": {"agree": 3, "disagree": 0}, "mean_difference": 0.04, "mean_absolute_difference_as_percent_of_the_mean_size": 11.4, "mean_absolute_difference_in_changes_between_members_as_percent_of_their_mean_size": 21.1}, "CCSD(T) against ωB97M-V": {"on_each_member's_sign": {"agree": 3, "disagree": 0}, "on_each_pair's_order": {"agree": 3, "disagree": 0}, "mean_difference": -0.0633, "mean_absolute_difference_as_percent_of_the_mean_size": 10.8, "mean_absolute_difference_in_changes_between_members_as_percent_of_their_mean_size": 18.3}}}, {"quantity": "the threshold at 0 K of dissociative ionisation, in eV", "methods_and_checks": ["A threshold is the least energy that an electron has to bring for the parts at rest, with no barrier or resonance calculated, and a negative one means that the step gives out energy. Single points in PySCF, in a triple-zeta basis with diffuse functions (quadruple zeta for CCSD(T)), on ωB97X-D3(BJ) structures, with a shared spin–orbit shift and, unless the value is vertical, zero-point energy. A member may never have been made. Each ion has the lowest form that any start reached. Other isomers weren't searched for, and may lie lower. The check that follows covers only the members that are marked as within it. On 16 measured thresholds of dissociative ionisation (of halomethanes, three hydrides and three carbonyls), ωB97M-V is off by a mean of 0.25 eV (2.1%), which passes the limit of 3% that was set beforehand, as do its trends."], "members": [{"member": "e⁻ + CF3 → CF2⁺ + F + 2 e⁻", "ωB97M-V": 14.93, "PBE0-D3(BJ)": 14.99, "r²SCAN-D4": 15.0, "B2GP-PLYP-D3(BJ)": 14.91, "CCSD(T)": 14.96}, {"member": "e⁻ + CF2Br → CFBr⁺ + F + 2 e⁻", "ωB97M-V": 13.83, "PBE0-D3(BJ)": 13.85, "r²SCAN-D4": 13.86, "B2GP-PLYP-D3(BJ)": 13.76, "CCSD(T)": 13.8}, {"member": "e⁻ + CFBr2 → CBr2⁺ + F + 2 e⁻", "ωB97M-V": 13.05, "PBE0-D3(BJ)": 13.0, "r²SCAN-D4": 12.99, "B2GP-PLYP-D3(BJ)": 12.88, "CCSD(T)": 12.96}], "agreement": {"margin": 0.05, "all methods": {"on_each_member's_sign": {"agree": 3, "disagree": 0}, "on_each_pair's_order": {"agree": 3, "disagree": 0}}, "PBE0-D3(BJ) against ωB97M-V": {"on_each_member's_sign": {"agree": 3, "disagree": 0}, "on_each_pair's_order": {"agree": 3, "disagree": 0}, "mean_difference": 0.01, "mean_absolute_difference_as_percent_of_the_mean_size": 0.3, "mean_absolute_difference_in_changes_between_members_as_percent_of_their_mean_size": 5.9}, "r²SCAN-D4 against ωB97M-V": {"on_each_member's_sign": {"agree": 3, "disagree": 0}, "on_each_pair's_order": {"agree": 3, "disagree": 0}, "mean_difference": 0.0133, "mean_absolute_difference_as_percent_of_the_mean_size": 0.4, "mean_absolute_difference_in_changes_between_members_as_percent_of_their_mean_size": 6.9}, "B2GP-PLYP-D3(BJ) against ωB97M-V": {"on_each_member's_sign": {"agree": 3, "disagree": 0}, "on_each_pair's_order": {"agree": 3, "disagree": 0}, "mean_difference": -0.0867, "mean_absolute_difference_as_percent_of_the_mean_size": 0.6, "mean_absolute_difference_in_changes_between_members_as_percent_of_their_mean_size": 8.0}, "CCSD(T) against ωB97M-V": {"on_each_member's_sign": {"agree": 3, "disagree": 0}, "on_each_pair's_order": {"agree": 3, "disagree": 0}, "mean_difference": -0.03, "mean_absolute_difference_as_percent_of_the_mean_size": 0.4, "mean_absolute_difference_in_changes_between_members_as_percent_of_their_mean_size": 6.4}}}, {"quantity": "the threshold at 0 K of dissociative attachment, with the electron on what remains, in eV", "methods_and_checks": ["A threshold is the least energy that an electron has to bring for the parts at rest, with no barrier or resonance calculated, and a negative one means that the step gives out energy. Single points in PySCF, in a triple-zeta basis with diffuse functions (quadruple zeta for CCSD(T)), on ωB97X-D3(BJ) structures, with a shared spin–orbit shift and, unless the value is vertical, zero-point energy. A member may never have been made. Each ion has the lowest form that any start reached. Other isomers weren't searched for, and may lie lower. Thresholds of attachment aren't checked against measurements."], "members": [{"member": "e⁻ + CF3 → CF2⁻ + F", "ωB97M-V": 3.38, "PBE0-D3(BJ)": 3.54, "r²SCAN-D4": 3.54, "B2GP-PLYP-D3(BJ)": 3.42, "CCSD(T)": 3.41}, {"member": "e⁻ + CF2Br → CFBr⁻ + F", "ωB97M-V": 2.73, "PBE0-D3(BJ)": 2.8, "r²SCAN-D4": 2.78, "B2GP-PLYP-D3(BJ)": 2.7, "CCSD(T)": 2.67}, {"member": "e⁻ + CFBr2 → CBr2⁻ + F", "ωB97M-V": 2.36, "PBE0-D3(BJ)": 2.35, "r²SCAN-D4": 2.32, "B2GP-PLYP-D3(BJ)": 2.28, "CCSD(T)": 2.2}], "agreement": {"margin": 0.05, "all methods": {"on_each_member's_sign": {"agree": 3, "disagree": 0}, "on_each_pair's_order": {"agree": 3, "disagree": 0}}, "PBE0-D3(BJ) against ωB97M-V": {"on_each_member's_sign": {"agree": 3, "disagree": 0}, "on_each_pair's_order": {"agree": 3, "disagree": 0}, "mean_difference": 0.0733, "mean_absolute_difference_as_percent_of_the_mean_size": 2.8, "mean_absolute_difference_in_changes_between_members_as_percent_of_their_mean_size": 16.7}, "r²SCAN-D4 against ωB97M-V": {"on_each_member's_sign": {"agree": 3, "disagree": 0}, "on_each_pair's_order": {"agree": 3, "disagree": 0}, "mean_difference": 0.0567, "mean_absolute_difference_as_percent_of_the_mean_size": 3.0, "mean_absolute_difference_in_changes_between_members_as_percent_of_their_mean_size": 19.6}, "B2GP-PLYP-D3(BJ) against ωB97M-V": {"on_each_member's_sign": {"agree": 3, "disagree": 0}, "on_each_pair's_order": {"agree": 3, "disagree": 0}, "mean_difference": -0.0233, "mean_absolute_difference_as_percent_of_the_mean_size": 1.8, "mean_absolute_difference_in_changes_between_members_as_percent_of_their_mean_size": 11.8}, "CCSD(T) against ωB97M-V": {"on_each_member's_sign": {"agree": 3, "disagree": 0}, "on_each_pair's_order": {"agree": 3, "disagree": 0}, "mean_difference": -0.0633, "mean_absolute_difference_as_percent_of_the_mean_size": 3.0, "mean_absolute_difference_in_changes_between_members_as_percent_of_their_mean_size": 18.6}}}]}